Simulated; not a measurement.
{"formula": "Lu(OH)2Cl", "space_group": "P2_1/m", "property": "orbital make-up of the electronic states", "method": {"name": "r²SCAN+rVV10, with Löwdin's projections of the states", "program": "our DFT code", "known_error": "In our tests on 61 crystals, our DFT code and VASP agreed within 0.05 eV on a centre and 1 point on a share nine times in ten, but another choice of orbitals often changes a share by 10 to 60% of itself, and typically moves a centre by 0.1 eV, or by 0.3 for an early metal's d and 0.7 for a metal's p."}, "notes": ["Our DFT code projects the states on free atoms' orbitals, made orthogonal by Löwdin's method, and our own script averages over energy, so counts and shares are approximate.", "A shell's centre is the mean energy of the middle 80% of its filled states, over all its element's atoms, and its marks are the means around their 10% and 90% points. Its count includes its share of the bonds, so a formally empty shell has one too.", "What a shell has below the lowest energy that is counted, as in the 2s bands of N, O and F, is left out, so its count can be short.", "Energies are from the valence-band top, and states are counted down to −12 eV. A shell may have gaps between its marks, so its centre is a mean and needn't be a level. Weight in a distant band can pull a mark far out, and the centre too.", "The shares of the highest filled and the lowest empty state are means over any states that are degenerate with them. Those within 0.3 eV can differ, since a flatter band nearby can outweigh that state.", "The rest of the states lies in shells that aren't named, such as most elements' outer s, or in no orbital, as between the atoms. Most metals' empty p shells aren't projected on, so their neighbours' counts and shares take in part of that weight.", "The d shell of Lu is wide enough to take in part of the neighbours' states, so its weight in the filled states can be too high.", "r²SCAN puts Lu's filled 4f levels too high, so their centre is too shallow.", "These states are calculated without spin–orbit coupling, which would split Lu 4f.", "The remaining notes are on the crystal's structure and ground state.", "The gap in r²SCAN+rVV10 is typically 20 to 30% too narrow, by our tests."], "values": {"filled_shells": {"Lu 5d": {"electrons_per_atom": 1.2, "centre_eV": -3.03, "lower_mark_eV": -6.0, "upper_mark_eV": -1.1}, "Lu 4f": {"electrons_per_atom": 14.0, "centre_eV": -2.06, "lower_mark_eV": -2.5, "upper_mark_eV": -1.6}, "O 2p": {"electrons_per_atom": 5.0, "centre_eV": -3.07, "lower_mark_eV": -6.0, "upper_mark_eV": -0.9}, "H 1s": {"electrons_per_atom": 0.3, "centre_eV": -5.72, "lower_mark_eV": -6.4, "upper_mark_eV": -3.6}, "Cl 3p": {"electrons_per_atom": 5.5, "centre_eV": -1.48, "lower_mark_eV": -3.0, "upper_mark_eV": -0.4}}, "shares_within_0.3_eV_of_the_valence_band_top_percent": {"Cl 3p": 71, "O 2p": 25, "Lu 4f": 2, "Lu 5d": 1, "the rest": 1}, "shares_within_0.3_eV_of_the_conduction_band_bottom_percent": {"Lu 5d": 75, "H 1s": 4, "O 2p": 3, "Cl 3p": 1, "the rest": 17}, "shares_of_the_highest_filled_state_percent": {"Cl 3p": 67, "O 2p": 31, "Lu 4f": 1, "the rest": 1}, "shares_of_the_lowest_empty_state_percent": {"Lu 5d": 75, "H 1s": 5, "O 2p": 3, "Cl 3p": 1, "the rest": 17}}, "structure": {"cell": {"a": 6.13, "b": 3.493, "c": 6.518, "beta": 104.91}, "sites": [["Lu", "2e", 0.2203, 0.25, 0.3927], ["O", "2e", 0.0437, 0.25, 0.6603], ["O", "2e", 0.6053, 0.25, 0.4069], ["H", "2e", 0.133, 0.25, 0.8064], ["H", "2e", 0.6269, 0.25, 0.2648], ["Cl", "2e", 0.7267, 0.25, 0.9238]], "relaxed_in": "r²SCAN+rVV10", "starting_structure": "a measured one from the Crystallography Open Database"}, "ground_state": {"method": "r²SCAN+rVV10", "program": "our DFT code", "energy_above_hull_meV_per_atom": 0, "magnetic_order": "none"}, "run_times": {"this_property": ["Our DFT code, r²SCAN+rVV10 single point with density of states (12 atoms, 140 k-points, 1,440-point k-mesh for the density of states): 21 s on 16 vCPUs (AMD EPYC)."]}}